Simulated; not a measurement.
{"material": "amorphous Ta₅₃Ti₂₈Nb₁₁Si₈ oxide", "family": "optical oxide films and glasses", "design": {"base": "Ta", "second": "Si", "second_percent": 8, "third": "Nb", "third_percent": 11, "fourth": "Ti", "fourth_percent": 28}, "nominal_atomic_percent": {"Nb": 3.31, "O": 69.88, "Si": 2.41, "Ta": 15.96, "Ti": 8.43}, "method": "One cell of this glass, which learned potentials quenched from the melt and DFT then relaxed. One cell's values scatter about the glass's. Springs kept the hot anions from pairing. So fast a quench leaves more disorder than a real glass has, and the composition may really crystallise or unmix. VASP then calculated the cells in r²SCAN+rVV10 at one k-point, without spin. A cell counts as relaxed if no force is over 0.15 eV/Å. A learned potential proposes how the ions follow a strain or a field, and directions in which it slides are pinned. That can leave one cell's modulus a fifth too high. The moduli are Voigt's averages, an upper bound. Neighbours are counted within 1.32 times the cation's usual distance to its three nearest anions, and their means are over the cations. The mean bond length averages each kind of bond's median. The formation energy is from the elements' crystals and molecules, whose runs had their own cutoff and k-meshes, with no correction. The electrons' responses are plain r²SCAN's. The spectrum is of independent electrons on a finer mesh, with the empty bands raised by HSE06's shift. Tauc's line is fitted where α is 30,000 to 200,000 per cm, and no gap is given where it ends well below the cells' lowest transitions. The index is at 633 nm, from ε∞ in a finite field, with that spectrum's dispersion.", "check_against_measurements": {"summary": "Against measurements on dense films and bulk glasses of oxides and oxynitrides, this method's mean error, and its root-mean-square error in a change, were: density 1% low and 5% (45 cases); Young's modulus 18% low and 21% (29 cases); index 1% high and 3% (34 cases); dielectric constant κ 3% low and 37% (76 cases); Tauc gap 13% low and 23% (31 cases, and 1 with no value). Over amorphous materials of all sorts, they were 1% high and 2% for 50 bond lengths, and 1% high and 13% for 53 coordination numbers. No formation energy or thermal conductivity was compared.", "properties": {"density": {"bar": "met", "least_change_taken_as_resolved": "12%"}, "Young's modulus": {"bar": "missed, with an error in a change of 21% (23% among films), against a bar of 11% and 64% for predicting no change", "least_change_taken_as_resolved": "26%"}, "refractive index": {"bar": "missed, with an error in a change of 4.1% among films, against a bar of 3.5% and 19% for predicting no change", "least_change_taken_as_resolved": "7%"}, "dielectric constant κ": {"bar": "missed, with an error in a change of 37% (45% among films), against a bar of 15% and 90% for predicting no change", "least_change_taken_as_resolved": "57%"}, "Tauc gap": {"bar": "missed, with an error in a change of 23%, against a bar of 9% and 39% for predicting no change", "least_change_taken_as_resolved": "26%"}, "mean bond length": {"bar": "missed, with an error in a change of 2.7% among films, against a bar of 2% and 22% for predicting no change", "least_change_taken_as_resolved": "4%"}, "mean coordination number": {"bar": "missed, with an error in a change of 13% (15% among films), against a bar of 10% and 69% for predicting no change", "least_change_taken_as_resolved": "17%"}}}, "atoms_in_the_cell": {"Nb": 3, "O": 67, "Si": 3, "Ta": 15, "Ti": 8}, "density_g_per_cm3": 6.143, "youngs_modulus_gpa": 96.18, "mean_coordination": 5.517, "mean_bond_length_angstrom": 1.94, "formation_energy_ev_per_atom": -3.059, "static_dielectric_constant": 19.867, "refractive_index": 2.162, "tauc_gap_ev": 4.254, "bulk_modulus_gpa": 66.483, "shear_modulus_gpa": 38.2, "electronic_dielectric_constant": 4.465, "hse06_gap_between_levels_at_gamma_ev": 4.368, "failures": [], "structure_from_the_learned_potential": {"cubic_cell_side_angstrom": 10.809, "positions_angstrom": {"Nb": [[8.909, 6.73, 1.246], [6.019, 3.711, 7.25], [9.827, 8.075, 9.582]], "O": [[3.988, 0.644, 4.809], [8.391, 1.259, 1.929], [1.311, 5.472, 6.466], [1.532, 10.391, 3.165], [4.765, 7.241, 1.744], [8.289, 7.937, 5.846], [8.21, 8.645, 0.412], [2.52, 3.337, 6.503], [3.474, 1.19, 2.129], [7.163, 3.278, 8.857], [1.274, 0.505, 5.848], [1.624, 7.745, 2.516], [3.6, 10.575, 7.137], [10.119, 4.613, 8.013], [5.979, 1.643, 3.183], [8.916, 6.269, 9.987], [8.728, 5.462, 5.177], [0.419, 1.855, 8.189], [9.411, 1.139, 4.466], [8.293, 0.863, 9.83], [6.821, 10.459, 0.711], [1.839, 8.729, 6.152], [0.423, 7.451, 8.474], [10.646, 1.419, 0.234], [10.494, 7.718, 0.593], [8.381, 8.462, 8.463], [4.046, 8.551, 3.944], [4.085, 3.849, 0.195], [1.876, 4.294, 9.148], [0.564, 4.952, 3.951], [0.578, 5.157, 0.537], [9.105, 4.813, 1.634], [3.633, 6.184, 10.317], [6.994, 6.74, 1.309], [4.727, 4.748, 7.866], [6.001, 9.749, 5.455], [9.4, 6.792, 3.046], [6.016, 7.121, 7.33], [5.585, 8.08, 9.922], [3.344, 7.111, 7.956], [3.987, 3.657, 4.137], [7.498, 5.102, 7.45], [1.602, 10.035, 0.345], [6.053, 5.504, 10.056], [5.872, 2.282, 5.673], [1.326, 10.142, 8.26], [6.17, 4.694, 5.398], [10.225, 2.93, 2.69], [1.763, 3.092, 0.845], [0.021, 3.071, 5.898], [5.447, 1.83, 7.919], [1.746, 2.559, 3.894], [9.982, 9.956, 1.913], [2.63, 1.342, 9.844], [2.986, 5.993, 4.577], [8.056, 3.33, 3.753], [10.101, 9.936, 9.957], [9.55, 10.294, 6.717], [8.616, 1.9, 7.138], [6.161, 7.229, 4.46], [6.778, 10.688, 7.496], [6.311, 9.423, 2.871], [5.882, 4.403, 2.283], [4.514, 9.672, 1.115], [9.364, 3.518, 10.242], [3.19, 5.438, 1.892], [5.206, 1.571, 0.361]], "Si": [[8.932, 2.041, 3.215], [2.029, 10.241, 6.809], [5.646, 8.755, 4.189]], "Ta": [[0.999, 0.43, 9.809], [7.134, 6.441, 5.93], [9.558, 4.918, 3.642], [10.178, 1.322, 6.21], [5.809, 3.392, 3.922], [0.947, 3.639, 7.676], [2.192, 4.168, 4.838], [5.161, 0.528, 6.363], [3.22, 7.044, 3.044], [5.117, 5.46, 0.889], [10.603, 3.423, 0.811], [5.342, 0.438, 1.81], [1.748, 7.139, 7.167], [8.784, 10.688, 0.605], [6.113, 8.558, 0.819]], "Ti": [[8.629, 4.669, 8.974], [7.398, 1.451, 8.451], [2.501, 0.946, 3.816], [5.025, 6.579, 8.862], [3.423, 2.163, 0.46], [8.054, 9.371, 6.923], [2.364, 4.913, 0.094], [0.869, 9.346, 1.857]]}}, "structure_relaxed_by_dft": {"cubic_cell_side_angstrom": 10.7, "positions_angstrom": {"Nb": [[8.945, 6.671, 1.179], [5.918, 3.686, 7.222], [9.956, 7.896, 9.288]], "O": [[3.922, 0.66, 4.784], [8.038, 1.157, 1.924], [1.209, 5.18, 6.411], [1.609, 10.271, 3.114], [4.743, 7.231, 1.77], [8.216, 7.922, 5.746], [8.184, 8.531, 0.591], [2.458, 3.096, 6.491], [3.593, 1.283, 2.001], [7.024, 3.257, 8.867], [1.08, 0.469, 5.862], [1.633, 7.663, 2.53], [3.495, 10.45, 7.073], [9.943, 4.502, 7.882], [5.846, 1.653, 3.228], [8.982, 6.187, 9.858], [8.664, 5.427, 5.146], [0.295, 1.76, 8.158], [9.116, 1.013, 4.44], [8.35, 0.929, 9.725], [6.784, 10.321, 0.416], [1.811, 8.666, 5.923], [0.504, 7.28, 8.041], [10.534, 1.322, 0.32], [10.512, 7.658, 0.483], [8.352, 8.263, 8.434], [4.059, 8.563, 3.888], [4.051, 3.886, 0.18], [1.786, 4.265, 9.12], [0.59, 4.853, 3.843], [0.558, 5.13, 0.679], [8.96, 4.714, 1.644], [3.578, 6.194, 10.258], [6.953, 6.614, 1.236], [4.608, 4.737, 7.758], [6.001, 9.72, 5.41], [9.413, 6.708, 2.981], [6.0, 7.183, 7.27], [5.506, 8.063, 9.834], [3.335, 7.058, 7.756], [3.887, 3.787, 4.163], [7.396, 5.08, 7.404], [1.664, 9.922, 0.321], [5.995, 5.492, 9.884], [5.733, 2.307, 5.661], [1.28, 9.919, 8.195], [6.092, 4.704, 5.365], [10.02, 2.762, 2.685], [1.767, 3.048, 0.827], [10.651, 2.992, 5.807], [5.31, 1.835, 7.907], [1.701, 2.466, 3.85], [9.927, 9.91, 1.948], [2.607, 1.353, 9.642], [2.779, 6.178, 4.848], [7.888, 3.284, 3.756], [10.022, 9.78, 9.825], [9.334, 10.191, 6.813], [8.365, 1.919, 7.059], [6.103, 7.178, 4.391], [6.588, 10.524, 7.588], [6.429, 9.364, 2.818], [5.804, 4.359, 2.259], [4.561, 9.719, 1.216], [9.333, 3.452, 10.148], [3.196, 5.42, 1.991], [5.298, 1.681, 0.217]], "Si": [[8.676, 1.941, 3.196], [1.929, 10.095, 6.72], [5.673, 8.741, 4.122]], "Ta": [[0.978, 0.412, 9.668], [7.086, 6.412, 5.876], [9.457, 4.827, 3.608], [9.958, 1.265, 6.143], [5.732, 3.411, 3.918], [0.904, 3.539, 7.65], [2.097, 4.019, 4.862], [5.062, 0.535, 6.372], [3.203, 7.002, 3.127], [5.106, 5.475, 0.876], [10.502, 3.334, 0.862], [5.563, 0.546, 1.673], [1.913, 6.939, 6.688], [8.766, 10.522, 0.562], [6.109, 8.466, 0.843]], "Ti": [[8.515, 4.581, 8.893], [7.275, 1.426, 8.452], [2.623, 0.954, 3.594], [4.963, 6.602, 8.764], [3.486, 2.162, 0.333], [7.867, 9.231, 6.95], [2.313, 4.901, 0.148], [0.907, 9.256, 1.81]]}}, "run_times": ["melt and quench on the learned potential PET-MAD-S 1.6 (with VASP's single points, to correct its pressure), 6 runs (96 to 103 atoms): 9,249 to 10,541 s each on 4 vCPUs (AMD EPYC).", "r²SCAN+rVV10 relaxation in VASP, 6 runs (96 to 103 atoms): 1,151 to 4,653 s each on 16 vCPUs (AMD EPYC).", "r²SCAN response to a field in VASP, 4 runs (96 to 100 atoms): 1,107 to 2,611 s each on 16 vCPUs (AMD EPYC, Intel Xeon).", "r²SCAN+rVV10 force constants in VASP, 4 runs (96 to 100 atoms): 476 to 704 s each on 16 vCPUs (AMD EPYC, Intel Xeon).", "r²SCAN+rVV10 elastic constants in VASP, 5 runs (96 to 100 atoms): 1,037 to 2,037 s each on 16 vCPUs (AMD EPYC).", "HSE06 levels in VASP, 4 runs (96 to 100 atoms): 189 to 343 s each on 16 vCPUs (AMD EPYC).", "r²SCAN optical spectrum in VASP, 4 runs (96 to 100 atoms): 587 to 1,101 s each on 16 vCPUs (AMD EPYC, Intel Xeon).", "r²SCAN+rVV10 elastic constants in VASP, with no result: 1,720 s on 16 vCPUs (AMD EPYC)."]}